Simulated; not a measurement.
{"formula": "MoGaAl", "space_group": "P1", "property": "plasma frequency and Fermi velocity", "method": {"name": "r²SCAN", "program": "The DFT code and BoltzTraP2 26.3.1", "known_error": "In our tests on 28 metals, its plasma frequencies missed the measured ones by 13% in the median and were mostly too high, most of all in the magnets Fe and FeSn, at 1.7 and 2.6 times the measured."}, "notes": ["BoltzTraP2 interpolated the bands from 9830 irreducible k-points. The sums over the Fermi surface are at 300 K, without spin–orbit coupling. The plasma frequency is Drude's, unscreened. All electrons are taken to have one mean free path λ, which isn't calculated. Correlations that make electrons heavier are left out."], "structure": {"cell": {"a": 4.773, "b": 4.885, "c": 4.977, "alpha": 107.53, "beta": 98.69, "gamma": 118.75}, "sites": [["Mo", "1a", 0, 0, 0], ["Mo", "1a", 0.2142, 0.7922, 0.561], ["Ga", "1a", 0.3413, 0.6755, 0.0378], ["Ga", "1a", 0.518, 0.4226, 0.5185], ["Al", "1a", 0.695, 0.3683, 0.0372], ["Al", "1a", 0.8701, 0.1181, 0.5225]], "relaxed_in": "r²SCAN", "starting_structure": "a calculated one from the Alexandria database"}, "values": {"plasma_frequency_eV": 1.74, "rms_fermi_velocity_1e5_m_per_s": 2.64, "resistivity_times_mean_free_path_1e-16_ohm_m2": 45.5, "lowest_plasma_frequency_eV": 1.55, "highest_plasma_frequency_eV": 1.94, "resistivity_times_mean_free_path_along_best_axis_1e-16_ohm_m2": 35.8, "resistivity_times_mean_free_path_along_worst_axis_1e-16_ohm_m2": 57.5}, "ground_state": {"method": "r²SCAN", "program": "dft", "energy_above_hull_meV_per_atom": 91, "magnetic_order": "none"}, "notes_on_the_results": {"notes": ["The plasma frequency is 1.94 eV at 16° from [011], 1.72 at 24° from [110] and 1.55 at 24° from a, with a root mean square of 1.74. On their own k-mesh, these sums have 0.25 states per eV and atom at the Fermi level.", "The resistivity times λ is 35.8 × 10⁻¹⁶ Ω m² at 17° from [011], 48.3 at 28° from [110] and 57.5 at 23° from a, with a harmonic mean of 45.5."]}, "run_times": {"this_property": ["r²SCAN single point with band energies, 11 runs (6 atoms, 8×8×8 k-mesh): from 9 s (bands at 452 k-points) to 25 s (bands at 2,458 k-points) on 16 vCPUs (AMD EPYC), summing to 2.9 min.", "BoltzTraP2, band interpolation and Boltzmann transport, 2 runs (6 atoms): 3 s (4 bands, 452 irreducible k-points) and 6 s (5 bands, 1,276 irreducible k-points) on 4 vCPUs (Intel Xeon).", "BoltzTraP2, band interpolation and Boltzmann transport, 2 runs (6 atoms, 5 bands): 31 s (3,422 irreducible k-points) and 3.6 min (9,830 irreducible k-points) on 32 vCPUs (AMD EPYC).", "Together these used 3.0 vCPU-hours."]}}